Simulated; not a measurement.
{"formula": "Sr2V2O7", "space_group": "C2/m", "property": "effective masses", "method": {"name": "r²SCAN without spin–orbit coupling or phonons, as the bare bands' conductivity masses, averaged over each edge's carriers at 300 K", "program": "The DFT code and BoltzTraP2 26.3.1"}, "notes": ["A carrier's mass is the harmonic mean over directions.", "The distance to the next band is the least at one k-point, among the states within 0.1 eV of the edge.", "Coordinates of k are in the reciprocal axes of the conventional cell.", "The remaining notes are on the crystal's structure and ground state.", "In our tests on thirteen oxides of pentavalent V, the gap in r²SCAN was from 13% narrower than the measured one to 30% wider, and more often wider."], "caution": "Some of these results are doubtful; see the notes after them.", "values": {"electron_mass_mₑ": 4.2, "electron_masses_by_direction_mₑ": {"at 17° from [10−1]": 2.6, "at 7° from [101]": 3.8, "along b": 16}, "electron_density_of_states_mass_mₑ": 8.1, "effective_density_of_conduction_states_at_300_K_per_cm3": 5.7e+20, "conduction_bottom_at": "zone-boundary point k = (0.5, 0.5, 0)", "distance_to_the_next_conduction_band_eV": 0.0, "hole_mass_mₑ": 3.9, "hole_masses_by_direction_mₑ": {"along b": 2.6, "at 3° from c": 3.4, "at 3° from the normal to the bc plane": 10}, "hole_density_of_states_mass_mₑ": 4.0, "effective_density_of_valence_states_at_300_K_per_cm3": 2e+20, "valence_top_at": "zone-boundary point k = (0, 0, 0.5)", "distance_to_the_next_valence_band_eV": 0.12}, "structure": {"cell": {"a": 7.604, "b": 9.711, "c": 4.994, "beta": 101.29}, "sites": [["Sr", "4g", 0, 0.3012, 0], ["V", "4i", 0.2186, 0, 0.4168], ["O", "2c", 0, 0, 0.5], ["O", "4i", 0.3717, 0, 0.7096], ["O", "8j", 0.2408, 0.143, 0.2331]], "relaxed_in": "r²SCAN", "starting_structure": "a calculated one from the Alexandria database"}, "ground_state": {"method": "r²SCAN", "program": "dft", "energy_above_hull_meV_per_atom": 26, "magnetic_order": "none"}, "notes_on_the_results": {"notes": ["The remaining notes are on the crystal's structure and ground state.", "The crystal lies 26 meV per atom above another structure of this formula, in space group P4_1."], "on_the_method": {"known_error": "We have no test on bands as narrow as its electrons' and holes', whose masses depend strongly on the functional, and whose real carriers often hop as small polarons."}}, "run_times": {"this_property": ["r²SCAN single point with band energies (11 atoms, 48 k-points, bands at 97 k-points): 13 s on 4 vCPUs (AMD EPYC).", "r²SCAN single point with band energies, 4 runs (11 atoms, 48 k-points): from 8 s (bands at 298 k-points) to 16 s (bands at 320 k-points) on 16 vCPUs (AMD EPYC), summing to 42 s.", "BoltzTraP2, band interpolation and Boltzmann transport (11 atoms, 6 bands, 505 irreducible k-points): 9 s on 4 vCPUs (AMD EPYC).", "Together these used 13 vCPU-minutes."]}}